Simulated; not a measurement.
{"formula": "CHKN2", "space_group": "P2_12_12_1", "property": "surface energy and band edges", "of": {"face": "(0 1 1)", "termination": "H, with NH at 0.22 Å beneath it as cut"}, "method": {"name": "r²SCAN+rVV10 on a slab, with HSE06 for the band edges that are marked so", "program": "dft", "known_error": "In our tests on ten faces, ionisation energies were on average 0.4 eV off in HSE06 and 0.8 in r²SCAN, and up to 1.1 and 1.7 too low (MgO), and seven faces' affinities 0.3 and 0.4 eV off on average, and up to 0.9 and 1.2; the surface energy is untested."}, "notes": ["The band edges are the crystal's own, and leave out the face's states in the gap.", "The cut breaks 13.5 K–N (2.93 to 3.04 Å) and 4.5 K–C (2.98 Å) bonds per nm², besides 4.5 H···N (2.00 Å) hydrogen bonds, for the two new faces together.", "The slab is bare and stoichiometric. A learned potential (PET-OMat) chose its cut and starting positions, from which r²SCAN+rVV10 relaxed it, with its middle held. A reconstruction may have been missed.", "The remaining notes are on the crystal's structure and ground state.", "The gap in r²SCAN+rVV10 is typically 20 to 30% too narrow, by our tests."], "caution": "Some of these results are doubtful; see the notes after them.", "values": {"surface_energy_J_per_m2": 0.3, "ionisation_energy_eV": 5.04, "electron_affinity_eV": 0.64, "ionisation_energy_hse06_eV": 5.61, "electron_affinity_hse06_eV": 0.27, "gap_at_face_eV": 4.05, "filled_surface_states_above_valence_top_eV": 0.35, "tensile_surface_stress_averaged_over_directions_N_per_m": 0.1, "outer_atoms_move_out_from_slab_middle_A": {"H": 0.56}}, "structure": {"cell": {"a": 7.059, "b": 8.863, "c": 8.89}, "sites": [["K", "4a", 0.0087, 0.2463, 0.1452], ["K", "4a", 0.2384, 0.106, 0.5094], ["C", "4a", 0.0185, 0.2548, 0.8097], ["C", "4a", 0.2291, 0.4413, 0.4951], ["N", "4a", 0.114, 0.4335, 0.3972], ["N", "4a", 0.1152, 0.8499, 0.703], ["N", "4a", 0.1324, 0.1574, 0.8301], ["N", "4a", 0.1371, 0.5607, 0.0908], ["H", "4a", 0.0752, 0.9533, 0.7442], ["H", "4a", 0.1729, 0.5209, 0.1955]], "relaxed_in": "r²SCAN+rVV10", "starting_structure": "a measured one from the Crystallography Open Database", "slab": {"atoms": 120, "thickness_A": 18.8, "surface_cell": {"a": 7.06, "b": 12.55, "gamma": 90.0}}}, "ground_state": {"method": "r²SCAN+rVV10", "program": "dft", "energy_above_hull_meV_per_atom": 21, "magnetic_order": "none"}, "notes_on_the_results": {"notes": ["Relaxing moves H atoms by up to 1.5 Å, so the values are of a face that has rearranged, and may no longer end as it was cut.", "Another cut of this face gives 0.3 J/m²."]}, "run_times": {"this_property": ["The learned potential PET-OMat, first guess at the structure, which DFT may not use (40 atoms): 23 s on 4 vCPUs (AMD EPYC).", "The learned potential PET-OMat, screening and relaxations of candidate slabs, 4 runs: from 4.3 min (at most 128 atoms, 1 face) to 24 min (at most 128 atoms, 11 faces) on 16 vCPUs (AMD EPYC), summing to 53 min.", "r²SCAN+rVV10 relaxation in a fixed cell, 10 runs (6 k-points, cell with vacuum): from 42 s (80 atoms, 8 steps) to 1.8 min (80 atoms, 17 steps) on 16 vCPUs (AMD EPYC), summing to 13 min.", "r²SCAN+rVV10 single point, 18 runs: from 6 s (40 atoms, 24 k-points) to 44 s (120 atoms, 9 k-points, cell with vacuum) on 16 vCPUs (AMD EPYC), summing to 7.2 min.", "r²SCAN+rVV10 single point with band energies, 6 runs: from 10 s (40 atoms, 3×3×3 k-mesh, bands at 1 k-point) to 2.0 min (120 atoms, 6 k-points, bands at 14 k-points, cell with vacuum) on 16 vCPUs (AMD EPYC), summing to 8.6 min.", "HSE06 single point, 6 runs: from 34 s (40 atoms, 3×3×3 k-mesh) to 76 s (80 atoms, 4 k-points, cell with vacuum) on 16 vCPUs (AMD EPYC), summing to 5.8 min.", "Together these used 23 vCPU-hours.", "These runs were for 5 cuts of its faces together."]}}